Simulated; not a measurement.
{"formula": "CdGa4Sb4Se", "space_group": "R3m", "property": "effective masses", "method": {"name": "r²SCAN+rVV10 without spin–orbit coupling or phonons, as the bare bands' conductivity masses, averaged over each edge's carriers at 300 K", "program": "The DFT code and BoltzTraP2 26.3.1", "known_error": "In our tests against HSE06 with spin–orbit coupling, r²SCAN's mean masses were 8% off for the electrons of 12 semiconductors and 13% off for the holes of nine, which were mostly too light."}, "notes": ["A carrier's mass is the harmonic mean over directions.", "The distance to the next band is the least at one k-point, among the states within 0.1 eV of the edge.", "A density-of-states mass gives the effective density of states at 300 K, and can lie under the conductivity mass where a band isn't parabolic.", "Spin–orbit coupling on its heavy atoms can change the masses markedly.", "Spin–orbit coupling splits a degenerate valence top, and can make the holes' density-of-states mass lighter.", "The remaining notes are on the crystal's structure and ground state.", "The ground state's two gaps alone don't show whether spin–orbit coupling has inverted the bands.", "With spin–orbit coupling a gap in r²SCAN+rVV10 is usually too narrow, unless the bands are inverted, so it needn't be nearer the real one than the gap without."], "caution": "The crystal's structure or ground state is in some doubt; see the notes after the results.", "structure": {"cell": {"a": 4.312, "c": 53.007}, "sites": [["Cd", "3a", 0, 0, 0], ["Ga", "3a", 0, 0, 0.1981], ["Ga", "3a", 0, 0, 0.3986], ["Ga", "3a", 0, 0, 0.5979], ["Ga", "3a", 0, 0, 0.7982], ["Sb", "3a", 0, 0, 0.1481], ["Sb", "3a", 0, 0, 0.5479], ["Sb", "3a", 0, 0, 0.7481], ["Sb", "3a", 0, 0, 0.9478], ["Se", "3a", 0, 0, 0.3526]], "relaxed_in": "r²SCAN+rVV10", "starting_structure": "a calculated one, made by putting other elements into a structure from the Materials Project or the Crystallography Open Database and relaxing it with the learned potential PET-OMat"}, "values": {"electron_mass_mₑ": 0.048, "electron_masses_by_direction_mₑ": {"in the ab plane": 0.045, "along c": 0.055}, "electron_density_of_states_mass_mₑ": 0.042, "effective_density_of_conduction_states_at_300_K_per_cm3": 2.2e+17, "conduction_bottom_at": "Γ", "distance_to_the_next_conduction_band_eV": 0.2, "hole_mass_mₑ": 0.4, "hole_masses_by_direction_mₑ": {"in the ab plane": 0.27, "along c": 4.0}, "hole_density_of_states_mass_mₑ": 0.9, "effective_density_of_valence_states_at_300_K_per_cm3": 2.2e+19, "valence_top_at": "Γ", "distance_to_the_next_valence_band_eV": 0.0}, "ground_state": {"method": "r²SCAN+rVV10", "program": "dft", "energy_above_hull_meV_per_atom": 7, "magnetic_order": "none"}, "notes_on_the_results": {"notes": ["Two bands meet at the valence top.", "The remaining notes are on the crystal's structure and ground state.", "In r²SCAN+rVV10, a gap as narrow as this crystal's is often half the real one, or less."]}, "run_times": {"this_property": ["r²SCAN+rVV10 single point with band energies (10 atoms, 100 k-points, bands at 28 k-points): 17 s on 4 vCPUs (AMD EPYC).", "r²SCAN+rVV10 single point with band energies, 5 runs (10 atoms, 100 k-points): from 11 s (bands at 105 k-points) to 28 s (bands at 320 k-points) on 16 vCPUs (AMD EPYC), summing to 1.7 min.", "BoltzTraP2, band interpolation and Boltzmann transport (10 atoms, 7 bands, 469 irreducible k-points): 11 s on 4 vCPUs (AMD EPYC).", "Together these used 29 vCPU-minutes."]}}